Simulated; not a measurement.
{"material": "amorphous Ta₇₄Hf₂₆ oxide", "family": "optical oxide films and glasses", "design": {"base": "Ta", "second": "Hf", "second_percent": 26, "third": null, "third_percent": 0, "fourth": null, "fourth_percent": 0}, "nominal_atomic_percent": {"Hf": 7.72, "O": 70.33, "Ta": 21.96}, "method": "One cell of this glass, which learned potentials quenched from the melt and DFT then relaxed. One cell's values scatter about the glass's. Springs kept the hot anions from pairing. So fast a quench leaves more disorder than a real glass has, and the composition may really crystallise or unmix. VASP then calculated the cells in r²SCAN+rVV10 at one k-point, without spin. A cell counts as relaxed if no force is over 0.15 eV/Å. A learned potential proposes how the ions follow a strain or a field, and directions in which it slides are pinned. That can leave one cell's modulus a fifth too high. The moduli are Voigt's averages, an upper bound. Neighbours are counted within 1.32 times the cation's usual distance to its three nearest anions, and their means are over the cations. The mean bond length averages each kind of bond's median. The formation energy is from the elements' crystals and molecules, whose runs had their own cutoff and k-meshes, with no correction. The electrons' responses are plain r²SCAN's. The spectrum is of independent electrons on a finer mesh, with the empty bands raised by HSE06's shift. Tauc's line is fitted where α is 30,000 to 200,000 per cm, and no gap is given where it ends well below the cells' lowest transitions. The index is at 633 nm, from ε∞ in a finite field, with that spectrum's dispersion.", "check_against_measurements": {"summary": "Against measurements on dense films and bulk glasses of oxides and oxynitrides, this method's mean error, and its root-mean-square error in a change, were: density 1% low and 5% (45 cases); Young's modulus 18% low and 21% (29 cases); index 1% high and 3% (34 cases); dielectric constant κ 3% low and 37% (76 cases); Tauc gap 13% low and 23% (31 cases, and 1 with no value). Over amorphous materials of all sorts, they were 1% high and 2% for 50 bond lengths, and 1% high and 13% for 53 coordination numbers. No formation energy or thermal conductivity was compared.", "properties": {"density": {"bar": "met", "least_change_taken_as_resolved": "12%"}, "Young's modulus": {"bar": "missed, with an error in a change of 21% (23% among films), against a bar of 11% and 64% for predicting no change", "least_change_taken_as_resolved": "26%"}, "refractive index": {"bar": "missed, with an error in a change of 4.1% among films, against a bar of 3.5% and 19% for predicting no change", "least_change_taken_as_resolved": "7%"}, "dielectric constant κ": {"bar": "missed, with an error in a change of 37% (45% among films), against a bar of 15% and 90% for predicting no change", "least_change_taken_as_resolved": "57%"}, "Tauc gap": {"bar": "missed, with an error in a change of 23%, against a bar of 9% and 39% for predicting no change", "least_change_taken_as_resolved": "26%"}, "mean bond length": {"bar": "missed, with an error in a change of 2.7% among films, against a bar of 2% and 22% for predicting no change", "least_change_taken_as_resolved": "4%"}, "mean coordination number": {"bar": "missed, with an error in a change of 13% (15% among films), against a bar of 10% and 69% for predicting no change", "least_change_taken_as_resolved": "17%"}}}, "atoms_in_the_cell": {"Hf": 8, "O": 71, "Ta": 22}, "density_g_per_cm3": 7.938, "youngs_modulus_gpa": 114.639, "mean_coordination": 5.767, "mean_bond_length_angstrom": 1.995, "formation_energy_ev_per_atom": -3.189, "bulk_modulus_gpa": 73.708, "shear_modulus_gpa": 46.196, "failures": [], "structure_from_the_learned_potential": {"cubic_cell_side_angstrom": 11.197, "positions_angstrom": {"Hf": [[7.333, 4.284, 10.75], [1.219, 3.704, 7.495], [0.132, 4.883, 2.479], [1.288, 9.599, 6.893], [5.138, 1.299, 0.819], [9.572, 9.027, 4.896], [8.023, 10.182, 2.305], [5.532, 2.539, 4.451]], "O": [[4.911, 1.979, 2.643], [3.815, 10.85, 0.835], [5.523, 9.663, 6.139], [4.729, 5.684, 1.971], [0.692, 5.59, 4.332], [9.787, 10.401, 9.14], [7.081, 6.115, 9.91], [5.974, 8.667, 0.547], [10.19, 6.607, 9.908], [2.556, 7.944, 6.234], [8.064, 8.112, 2.408], [9.411, 4.719, 3.309], [9.236, 4.09, 10.131], [7.267, 0.389, 7.908], [2.732, 4.854, 10.79], [5.166, 8.269, 8.623], [1.181, 9.99, 1.143], [0.158, 2.51, 8.833], [10.285, 10.903, 5.17], [6.127, 10.833, 2.003], [10.613, 2.96, 2.015], [10.278, 8.699, 11.073], [9.866, 2.422, 4.607], [0.233, 8.383, 5.52], [8.002, 4.311, 6.613], [2.778, 2.875, 8.634], [10.417, 6.636, 1.913], [9.005, 7.014, 7.75], [5.49, 3.264, 11.056], [0.167, 4.401, 0.285], [1.944, 1.068, 2.439], [2.825, 4.621, 6.547], [7.642, 5.496, 1.22], [7.158, 3.039, 8.98], [8.321, 2.885, 0.957], [8.579, 9.458, 6.679], [9.266, 1.874, 7.147], [4.98, 6.647, 6.447], [1.546, 11.053, 9.906], [10.103, 9.422, 2.806], [6.38, 0.594, 10.543], [0.365, 0.184, 7.484], [3.32, 1.929, 11.145], [3.815, 1.577, 5.055], [4.9, 4.503, 4.705], [3.346, 6.698, 4.211], [10.781, 4.87, 6.744], [8.703, 0.825, 2.744], [3.429, 8.156, 1.468], [4.531, 6.696, 10.697], [9.307, 1.343, 10.109], [3.135, 9.795, 7.695], [3.865, 10.251, 3.496], [6.973, 6.027, 3.943], [5.637, 3.104, 6.63], [7.731, 8.979, 9.536], [5.424, 8.12, 3.303], [4.75, 4.649, 8.669], [6.904, 1.225, 5.524], [8.483, 10.509, 0.424], [0.993, 2.378, 5.992], [1.44, 7.17, 0.114], [2.046, 5.381, 2.046], [7.754, 10.027, 4.399], [9.215, 6.951, 4.911], [0.125, 8.585, 8.253], [1.734, 10.748, 5.228], [7.196, 3.197, 3.577], [1.245, 8.043, 2.998], [1.276, 5.399, 8.669], [0.349, 1.477, 0.066]], "Ta": [[3.186, 6.372, 0.917], [4.807, 9.353, 2.014], [4.598, 4.8, 6.775], [2.795, 0.445, 4.034], [11.172, 8.547, 1.511], [10.041, 2.836, 0.063], [11.143, 0.688, 9.315], [5.1, 6.216, 3.684], [1.566, 7.185, 4.577], [1.985, 0.4, 0.565], [9.227, 5.746, 6.429], [8.38, 6.292, 2.695], [10.618, 1.352, 5.95], [0.589, 5.811, 10.292], [9.711, 8.346, 9.143], [4.298, 8.509, 6.996], [7.168, 10.602, 6.175], [7.419, 2.515, 7.295], [6.064, 7.638, 10.176], [3.783, 3.554, 9.999], [7.954, 10.995, 9.938], [8.864, 2.64, 3.014]]}}, "structure_relaxed_by_dft": {"cubic_cell_side_angstrom": 11.104, "positions_angstrom": {"Hf": [[7.278, 4.313, 10.604], [1.219, 3.665, 7.525], [0.154, 4.789, 2.403], [1.057, 9.618, 6.533], [5.131, 1.332, 0.936], [9.348, 8.783, 4.731], [8.001, 10.061, 2.232], [5.428, 2.502, 4.513]], "O": [[4.493, 1.771, 2.826], [3.846, 10.773, 0.895], [5.395, 9.611, 6.012], [4.791, 5.704, 2.122], [0.626, 5.355, 4.313], [9.696, 10.328, 9.005], [6.984, 6.174, 9.811], [6.008, 8.617, 0.66], [10.292, 6.568, 9.702], [2.403, 7.883, 6.167], [8.15, 8.07, 2.955], [9.287, 4.531, 3.272], [9.143, 4.187, 9.917], [7.253, 0.316, 7.832], [2.791, 4.826, 10.78], [4.915, 8.283, 8.583], [1.28, 9.904, 1.192], [0.078, 2.603, 8.968], [10.223, 10.463, 5.63], [6.112, 10.83, 2.085], [10.528, 2.943, 1.845], [10.26, 8.614, 10.922], [9.767, 2.04, 4.354], [0.169, 8.25, 5.237], [7.954, 4.18, 6.53], [2.772, 2.807, 8.617], [10.279, 6.535, 1.921], [8.794, 6.909, 7.789], [5.467, 3.271, 11.086], [0.221, 4.424, 0.185], [1.876, 1.216, 2.347], [2.798, 4.571, 6.486], [7.58, 5.572, 1.197], [7.075, 2.956, 8.939], [8.272, 2.963, 0.807], [8.234, 9.05, 6.488], [9.261, 1.829, 6.983], [4.944, 6.643, 6.246], [1.542, 10.875, 9.848], [10.108, 9.401, 2.709], [6.292, 0.592, 10.516], [0.532, 0.353, 7.464], [3.354, 1.891, 11.074], [3.737, 1.627, 5.23], [4.87, 4.454, 4.713], [3.288, 6.601, 4.162], [10.732, 4.878, 6.897], [8.762, 0.768, 2.32], [3.464, 8.104, 1.58], [4.485, 6.7, 10.686], [9.193, 1.327, 10.009], [2.962, 9.934, 7.353], [3.735, 10.185, 3.572], [6.972, 5.829, 3.99], [5.589, 3.105, 6.647], [7.612, 8.916, 9.381], [5.471, 8.153, 3.441], [4.748, 4.665, 8.643], [6.797, 1.273, 5.555], [8.368, 10.233, 0.334], [0.896, 2.509, 5.95], [1.509, 7.165, 0.212], [2.075, 5.205, 2.065], [7.828, 10.261, 4.337], [9.204, 6.72, 4.94], [0.014, 8.572, 7.956], [1.452, 11.066, 4.99], [6.972, 2.863, 3.251], [1.245, 7.787, 2.914], [1.541, 5.439, 8.569], [0.354, 1.43, 0.052]], "Ta": [[3.274, 6.294, 1.062], [4.765, 9.351, 2.11], [4.564, 4.8, 6.728], [2.836, 0.67, 3.918], [0.088, 8.473, 1.462], [10.029, 2.897, 10.97], [11.079, 0.636, 9.243], [5.138, 6.283, 3.869], [1.501, 6.964, 4.54], [1.997, 0.44, 0.559], [9.145, 5.642, 6.501], [8.373, 6.162, 2.736], [10.621, 1.241, 5.799], [0.786, 5.831, 10.173], [9.623, 8.278, 9.029], [4.102, 8.561, 6.923], [7.076, 10.451, 6.094], [7.382, 2.43, 7.229], [5.984, 7.691, 10.096], [3.814, 3.534, 9.944], [7.857, 10.948, 9.827], [8.755, 2.543, 2.795]]}}, "run_times": ["melt and quench on the learned potential PET-MAD-S 1.6 (with VASP's single points, to correct its pressure), 6 runs (98 to 101 atoms): 5,950 to 6,920 s each on 4 vCPUs (AMD EPYC).", "r²SCAN+rVV10 relaxation in VASP, 6 runs (98 to 101 atoms): 544 to 2,208 s each on 16 vCPUs (AMD EPYC, Intel Xeon).", "r²SCAN response to a field in VASP, 4 runs (98 to 101 atoms): 1,351 to 2,554 s each on 16 vCPUs (AMD EPYC, Intel Xeon).", "r²SCAN+rVV10 force constants in VASP, 4 runs (98 to 101 atoms): 688 to 863 s each on 16 vCPUs (AMD EPYC).", "r²SCAN+rVV10 elastic constants in VASP, 6 runs (98 to 101 atoms): 892 to 2,229 s each on 16 vCPUs (AMD EPYC, Intel Xeon).", "HSE06 levels in VASP, 4 runs (98 to 101 atoms): 220 to 364 s each on 16 vCPUs (AMD EPYC, Intel Xeon).", "r²SCAN optical spectrum in VASP, 4 runs (98 to 101 atoms): 590 to 895 s each on 16 vCPUs (AMD EPYC)."]}